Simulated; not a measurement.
{"formula": "Hf2TiPt4Sb4", "space_group": "I-42m", "property": "Mössbauer parameters", "of": {"nucleus": "121Sb"}, "method": {"name": "r²SCAN", "program": "dft", "known_error": "In our tests its isomer shifts missed 16 measured ones by 0.5 mm/s on average, and its quadrupole couplings missed 83 measured ones of various elements, three of them Sb's, by 10% in the median."}, "notes": ["The parameters are for atoms at rest. Velocities are for the γ ray of 37.13 keV. The coupling is eQVzz, for the ground level's tabulated quadrupole moment Q of −543 mb (Stone, IAEA, INDC(NDS)-0833, 2021). A site's number counts its element's sites in the structure's order.", "The isomer shift is against InSb, from the density at the nucleus by a straight line that is fitted to the measured shifts of 16 sites. In our tests that line put InSb itself at +0.47 mm/s, and not at zero. How well it ranks similar crystals hasn't been tested.", "Spin–orbit coupling is left out, which can move the gradients at and beside Hf, Pt and Sb. In our tests it moved some heavy elements' by next to nothing, and Bi's in Bi₂Se₃ by over half."], "caution": "The crystal's structure or ground state is in some doubt; see the notes after the results.", "structure": {"cell": {"a": 6.305, "c": 12.387}, "sites": [["Hf", "4d", 0, 0.5, 0.25], ["Ti", "2a", 0, 0, 0], ["Pt", "8i", 0.2299, 0.2299, 0.1284], ["Sb", "4c", 0, 0.5, 0], ["Sb", "4e", 0, 0, 0.2685]], "relaxed_in": "r²SCAN", "starting_structure": "a calculated one from the Open Quantum Materials Database"}, "values": {"sites": {"Sb1": {"isomer_shift_mm_per_s": 1.82, "quadrupole_coupling_mm_per_s": 1.85, "Vzz_1e21_V_per_m2": -4.23, "asymmetry": 0.32, "Vzz_axis": "along c"}, "Sb2": {"isomer_shift_mm_per_s": 1.8, "quadrupole_coupling_mm_per_s": 3.85, "Vzz_1e21_V_per_m2": -8.78, "asymmetry": 0.34, "Vzz_axis": "at right angles to c"}}, "mean_isomer_shift_mm_per_s": 1.81}, "ground_state": {"method": "r²SCAN", "program": "dft", "energy_above_hull_meV_per_atom": 4, "magnetic_order": "none"}, "notes_on_the_results": {"notes": ["By Löwdin's projections, Sb1's valence shell holds 1.62 s and 3.73 p electrons, of which the p orbital along the axis of Vzz holds 1.25 electrons, and the two across it 1.24 each on average; Sb2's valence shell holds 1.58 s and 3.58 p electrons, of which the p orbital along the axis of Vzz holds 1.25 electrons, and the two across it 1.17 each on average. These counts move charge from anions to cations, so they compare only between sites with like neighbours, and to about 0.03 electron. In our tests an imbalance of under 0.2 electron followed the gradient poorly. In a few test crystals an s electron was worth about −19 mm/s of shift, and a p electron +1.", "The remaining notes are on the crystal's structure and ground state.", "Without spin–orbit coupling, a narrow gap in r²SCAN of a compound of Sb, Te, Hg or Tl can be too wide as well as too narrow."]}, "run_times": {"this_property": ["r²SCAN single point with electric field gradients (11 atoms, 147 k-points): 21 s on 4 vCPUs (AMD EPYC).", "r²SCAN single point (11 atoms, 147 k-points): 27 s on 4 vCPUs (AMD EPYC).", "Together these used 3.2 vCPU-minutes."]}}